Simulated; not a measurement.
{"formula": "BeI2", "space_group": "Ibam", "property": "Seebeck coefficient against doping and temperature", "of": {"carriers": "electrons"}, "method": {"name": "Boltzmann equation at a constant relaxation time, on HSE06's bands with spin–orbit coupling, as our own script fitted them to its levels and r²SCAN's", "program": "The DFT code and BoltzTraP2 26.3.1", "known_error": "In our only tests with gaps over 1 eV in r²SCAN, on three oxides and TiCoSb, whose gaps reach 2.2 eV, it fell short of all 14 measured coefficients, typically by a third."}, "notes": ["BoltzTraP2 interpolated the bands from 196 k-points that symmetry leaves distinct, and misses further points near the edges by about 1 meV.", "Each mass is that of one parabolic band with as many electrons and the same conductivity or Seebeck coefficient.", "The values without an axis are for grains of all orientations side by side.", "While one sign of carrier conducts, the coefficient depends on how the relaxation time changes with energy, and not on its length. The second set of values has scattering in proportion to the density of states, which in doped crystals missed measurements by more, nearly always falling short, and sometimes had the wrong sign.", "The highest power factor is sought among the dopings of 10¹⁷ to 10²¹ per cm³ that give the coefficient the carriers' own sign, and leave the Fermi level within 0.5 eV of the gap.", "Doping only moves the Fermi level in the static crystal's bands, which is crude at 10²¹ per cm³. Phonon drag and polarons are left out, and whether the crystal can be so doped or so heated isn't calculated.", "The remaining notes are on the crystal's structure and ground state.", "A real form can lie above another if it is made at high pressure or temperature. DFT can also misrank two forms, as r²SCAN puts rutile above anatase, and hcp Co above bcc.", "The gap of a halide in r²SCAN+rVV10 is typically 25 to 35% too narrow, by our tests.", "With spin–orbit coupling a gap in r²SCAN+rVV10 is usually too narrow, so it needn't be nearer the real one than the gap without."], "caution": "The crystal's structure or ground state is in some doubt; see the notes after the results.", "structure": {"cell": {"a": 5.985, "b": 11.329, "c": 6.01}, "sites": [["Be", "4a", 0, 0, 0.25], ["I", "8j", 0.224, 0.1186, 0]], "relaxed_in": "r²SCAN+rVV10", "starting_structure": "a measured one from the Crystallography Open Database"}, "values": {"net_doping_per_cm3": [1e+18, 1e+19, 1e+20, 1e+21], "seebeck_coefficient_microvolt_per_K": {"300 K": [-533, -336, -148, -38], "600 K": [-614, -416, -223, -75], "900 K": [-666, -468, -273, -109]}, "seebeck_coefficient_with_scattering_by_density_of_states_microvolt_per_K": {"300 K": [-499, -304, -125, -15], "600 K": [-578, -380, -187, -34], "900 K": [-620, -422, -226, -55]}, "seebeck_coefficient_by_axis_microvolt_per_K": {"a": {"300 K": [-529, -332, -143, -33], "600 K": [-607, -409, -216, -67], "900 K": [-657, -459, -264, -102]}, "b": {"300 K": [-535, -337, -148, -34], "600 K": [-611, -413, -218, -65], "900 K": [-657, -459, -263, -93]}, "c": {"300 K": [-539, -342, -158, -49], "600 K": [-631, -433, -240, -95], "900 K": [-691, -493, -298, -132]}}, "conductivity_over_relaxation_time_1e18_per_ohm_m_s": {"300 K": [0.032, 0.32, 3.2, 30], "600 K": [0.031, 0.31, 3.1, 30], "900 K": [0.031, 0.31, 3.1, 29]}, "conductivity_over_relaxation_time_by_axis_1e18_per_ohm_m_s": {"a": {"300 K": [0.041, 0.41, 4.0, 34], "600 K": [0.039, 0.39, 3.8, 33], "900 K": [0.037, 0.37, 3.6, 32]}, "b": {"300 K": [0.033, 0.33, 3.3, 29], "600 K": [0.033, 0.33, 3.2, 28], "900 K": [0.031, 0.31, 3.1, 26]}, "c": {"300 K": [0.021, 0.21, 2.1, 28], "600 K": [0.023, 0.23, 2.3, 28], "900 K": [0.024, 0.24, 2.5, 29]}}, "fermi_level_above_the_conduction_band_bottom_eV": {"300 K": [-0.1, -0.04, 0.04, 0.28], "600 K": [-0.25, -0.12, 0.01, 0.27], "900 K": [-0.41, -0.23, -0.04, 0.25]}, "conductivity_mass_in_electron_masses": {"300 K": [0.89, 0.89, 0.89, 0.93], "600 K": [0.9, 0.9, 0.9, 0.95], "900 K": [0.92, 0.92, 0.92, 0.98]}, "seebeck_mass_in_electron_masses": {"300 K": [1.4, 1.4, 1.3, 1.3], "600 K": [1.3, 1.3, 1.3, 1.3], "900 K": [1.3, 1.3, 1.3, 1.3]}, "highest_power_factor_over_relaxation_time_1e10_W_per_m_K2_s": {"300 K": 7.0, "600 K": 18, "900 K": 35}, "doping_at_that_power_factor_per_cm3": {"300 K": 1e+20, "600 K": 3e+20, "900 K": 8e+20}, "seebeck_coefficient_at_that_power_factor_microvolt_per_K": {"300 K": -148, "600 K": -131, "900 K": -120}, "gap_of_these_bands_eV": 4.39}, "ground_state": {"method": "r²SCAN+rVV10", "program": "dft", "energy_above_hull_meV_per_atom": 13, "magnetic_order": "none"}, "notes_on_the_results": {"notes": ["The bands are r²SCAN's, corrected by a fit to HSE06's own levels at 47 k-points. Near the edges the fit misses a point that is left out of it by about 5 meV, on average.", "The bands have a gap of 4.39 eV, against a gap of 3.91 eV in r²SCAN with spin–orbit coupling.", "Within 0.3 eV of their bottom, the conduction bands have minima at a point near k = (0, 1, 0.14) (2 valleys) and at Γ (one valley, 0.20 eV higher). Here k is in the reciprocal axes of the conventional cell. Valleys with a barrier of under 15 meV between them count as one.", "The remaining notes are on the crystal's structure and ground state.", "The crystal lies 13 meV per atom above another structure of this formula, a measured one (COD 1526855) in space group I4_1/acd."]}, "run_times": {"this_property": ["r²SCAN single point, 2 runs (6 atoms): 6 s (48 k-points) and 10 s (200 k-points) on 4 vCPUs (AMD EPYC).", "r²SCAN single point with band energies, 3 runs (6 atoms, 48 k-points): from 6 s (bands at 11 k-points) to 11 s (bands at 77 k-points) on 4 vCPUs (AMD EPYC), summing to 24 s.", "r²SCAN+SOC single point with band energies, 4 runs (6 atoms, 48 k-points): from 10 s (bands at 24 k-points) to 29 s (bands at 120 k-points) on 16 vCPUs (Intel Xeon), summing to 72 s.", "r²SCAN+SOC single point with band energies (6 atoms, 48 k-points, bands at 11 k-points): 20 s on 4 vCPUs (Intel Xeon).", "Gaussian-process model of a hybrid's correction to the bands, 3 runs: 1 s each on 4 vCPUs (AMD EPYC), summing to 3 s.", "HSE06+SOC single point with band energies, 2 runs (6 atoms, 32 k-points, light settings): 78 s (bands at 16 k-points) and 1.9 min (bands at 20 k-points) on 16 vCPUs (Intel Xeon).", "BoltzTraP2, band interpolation and Boltzmann transport (6 atoms, 8 bands, 196 irreducible k-points): 4 s on 4 vCPUs (AMD EPYC).", "BoltzTraP2, band interpolation and search for valleys (6 atoms, 8 bands, 196 irreducible k-points): 2 s on 4 vCPUs (AMD EPYC).", "Together these used 75 vCPU-minutes."]}}